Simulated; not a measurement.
{"formula": "CuB2O4", "space_group": "I-42d", "property": "Bader charges", "method": {"name": "r²SCAN, with Bader's analysis of the density", "program": "our DFT code", "known_error": "In our tests on over 100 crystals, our DFT code's and VASP's mean charges of an element differed by 0.01 e in the median, and by about 0.3 e at most, in perchlorates, where our DFT code's match a calculation with all the electrons."}, "notes": ["A Bader charge is not an oxidation state: in a salt it's usually smaller, and in an alloy it also counts how the atoms share the space.", "Our own script averages the atoms' charges, and gives any maximum of the density on a bond between two like atoms of a non-metal or metalloid to those atoms.", "The remaining notes are on the crystal's structure and ground state.", "r²SCAN can choose the wrong magnetic order, or give one to a crystal that really has none."], "caution": "The crystal's structure or ground state is in some doubt; see the notes after the results.", "values": {"mean_charges_e": {"Cu": 1.25, "B": 2.44, "O": -1.53}, "mean_basin_volumes_Å3": {"Cu": 12.0, "B": 1.1, "O": 11.7}}, "structure": {"cell": {"a": 11.483, "c": 5.626}, "sites": [["Cu", "4a", 0, 0, 0], ["Cu", "8d", 0.4182, 0.25, 0.125], ["B", "8d", 0.9995, 0.25, 0.125], ["B", "16e", 0.1477, 0.6851, 0.4473], ["O", "8d", 0.2528, 0.25, 0.125], ["O", "8d", 0.5837, 0.25, 0.125], ["O", "16e", 0.0697, 0.6588, 0.2448], ["O", "16e", 0.074, 0.1879, 0.2979]], "relaxed_in": "r²SCAN", "starting_structure": "a measured one from the Crystallography Open Database"}, "ground_state": {"method": "r²SCAN", "program": "our DFT code", "energy_above_hull_meV_per_atom": 0, "magnetic_order": "ferrimagnetic", "kind_of_order_is_decided_in_this_method": false}, "notes_on_the_results": {"notes": ["The remaining notes are on the crystal's structure and ground state.", "The magnetic order is undecided, since the lowest states are too close to rank with confidence.", "The gap depends on the order: in r²SCAN and on the same k-points, another state, with opposed spins and no net moment, has a gap that is 0.13 eV wider.", "Without a U, the gap in r²SCAN of a compound with moments on an open d shell can be several times too narrow."]}, "run_times": {"this_property": ["Our DFT code, r²SCAN single point with Bader charges (42 atoms, 160 k-points, spin-polarised): 93 s on 16 vCPUs (AMD EPYC)."]}}